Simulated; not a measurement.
{"formula": "Ba3CuIn2", "space_group": "C2/c", "property": "plasma frequency and Fermi velocity", "method": {"name": "r²SCAN", "program": "The DFT code and BoltzTraP2 26.3.1", "known_error": "In our tests on 28 metals, its plasma frequencies missed the measured ones by 13% in the median and were mostly too high, most of all in the magnets Fe and FeSn, at 1.7 and 2.6 times the measured."}, "notes": ["BoltzTraP2 interpolated the bands from 928 irreducible k-points. The sums over the Fermi surface are at 300 K, without spin–orbit coupling. The plasma frequency is Drude's, unscreened. All electrons are taken to have one mean free path λ, which isn't calculated. Correlations that make electrons heavier are left out."], "structure": {"cell": {"a": 11.201, "b": 11.572, "c": 7.345, "beta": 104.76}, "sites": [["Ba", "4e", 0, 0.0938, 0.25], ["Ba", "8f", 0.1594, 0.3915, 0.07], ["Cu", "4e", 0, 0.797, 0.25], ["In", "8f", 0.1622, 0.2996, 0.5912]], "relaxed_in": "r²SCAN", "starting_structure": "a calculated one from the Alexandria database"}, "values": {"plasma_frequency_eV": 1.81, "rms_fermi_velocity_1e5_m_per_s": 2.58, "resistivity_times_mean_free_path_1e-16_ohm_m2": 41.4, "lowest_plasma_frequency_eV": 1.21, "highest_plasma_frequency_eV": 2.41, "resistivity_times_mean_free_path_along_best_axis_1e-16_ohm_m2": 25.0, "resistivity_times_mean_free_path_along_worst_axis_1e-16_ohm_m2": 81.2}, "ground_state": {"method": "r²SCAN", "program": "dft", "energy_above_hull_meV_per_atom": 70, "magnetic_order": "none"}, "notes_on_the_results": {"notes": ["The plasma frequency is 2.41 eV at 7° from [10−1], 1.61 at 21° from the normal to the ab plane and 1.21 along b, with a root mean square of 1.81. On their own k-mesh, these sums have 0.72 states per eV and atom at the Fermi level.", "The resistivity times λ is 25.0 × 10⁻¹⁶ Ω m² at 17° from a, 49.6 at 17° from the normal to the ab plane and 81.2 along b, with a harmonic mean of 41.4."]}, "run_times": {"this_property": ["r²SCAN single point with band energies, 7 runs (12 atoms, 120 k-points): from 17 s (bands at 60 k-points) to 76 s (bands at 928 k-points) on 16 vCPUs (AMD EPYC), summing to 4.7 min.", "BoltzTraP2, band interpolation and Boltzmann transport, 4 runs (12 atoms, 7 bands): from 3 s (60 irreducible k-points) to 6 s (928 irreducible k-points) on 4 vCPUs (AMD EPYC), summing to 15 s.", "Together these used 76 vCPU-minutes."]}}